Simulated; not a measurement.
{"formula": "Th3N4", "space_group": "R-3m", "property": "phonon spectrum", "method": {"name": "harmonic phonons by finite displacements in r²SCAN", "program": "The DFT code for the forces and phonopy 4.13 for the interpolation, with our own scripts for the force constants and sums", "known_error": "In our tests of r²SCAN on insulators without moments, the highest optical frequency at Γ, without any longitudinal shift, was typically 1.3% from the measured one (91 crystals) and the entropy at 298 K 1.2% (62), with nine in ten within about 6 and 4%, but one soft polar mode was 30% too low."}, "notes": ["The force constants are from frozen waves at 8 distinct wavevectors, on a superlattice that is at least 15 Å across.", "The LO–TO splitting is from Born charges and ε∞ found by perturbation theory with r²SCAN.", "The optical frequencies at Γ are without the shift of the longitudinal modes.", "The sums over the modes are given whether or not the crystal survives to each temperature, and leave out anharmonicity and thermal expansion.", "An instability between the calculated wavevectors could be missed, as could a weak one to a uniform strain.", "The Debye temperature is that of a Debye spectrum with the same mean frequency, and can lie far from the usual one, which rests on the sound waves.", "The dispersion's lines are in the reciprocal axes of the conventional cell, and run from Γ up to the wave that doubles the primitive cell. A point with * is interpolated, which is least sure for the lowest branches, and can make a real mode imaginary. At ζ = 0 the longitudinal modes have their shift for that direction.", "Wavevectors q are in the reciprocal axes of the conventional cell.", "The vibrations are calculated without spin–orbit coupling, which can shift them with such heavy atoms.", "The remaining notes are on the crystal's structure and ground state.", "The gap in r²SCAN is typically 20 to 30% too narrow, by our tests."], "structure": {"cell": {"a": 3.874, "c": 27.468}, "sites": [["Th", "3a", 0, 0, 0], ["Th", "6c", 0, 0, 0.2219], ["N", "6c", 0, 0, 0.1325], ["N", "6c", 0, 0, 0.377]], "relaxed_in": "r²SCAN", "starting_structure": "a measured one from the Crystallography Open Database"}, "values": {"has_imaginary_modes": false, "highest_frequency_cm-1": 645, "optical_frequencies_at_gamma_cm-1": [62, 62, 94, 94, 117, 153, 189, 192, 192, 290, 290, 444, 444, 476, 480, 496, 496, 542], "highest_longitudinal_frequency_at_gamma_cm-1": 627, "frequencies_at_zone_boundary_cm-1": {"q = (0, 0, 3/2)": [38, 38, 48, 48, 66, 80, 96, 96, 162, 195, 195, 287, 287, 445, 445, 470, 474, 482, 496, 496, 569], "q = (1/2, 0, 1/2)": [62, 77, 83, 85, 109, 113, 114, 156, 197, 222, 256, 270, 296, 308, 373, 376, 403, 474, 490, 624, 644], "q = (0, 1/2, 1)": [63, 76, 82, 97, 112, 113, 123, 159, 187, 225, 258, 269, 275, 339, 341, 399, 403, 470, 490, 621, 645]}, "dispersion_cm-1": {"(ζ, 0, 0)": {"ζ = 0": [0, 0, 0, 62, 62, 94, 94, 117, 153, 189, 192, 290, 290, 336, 444, 476, 480, 496, 496, 542, 627], "ζ = 3/8*": [59, 75, 80, 86, 104, 111, 123, 150, 183, 218, 240, 280, 284, 289, 371, 407, 408, 478, 492, 626, 642], "ζ = 3/4": [41, 57, 72, 77, 104, 106, 128, 132, 156, 219, 221, 241, 283, 307, 382, 425, 449, 485, 493, 612, 635], "ζ = 9/8*": [41, 41, 56, 62, 77, 95, 98, 119, 158, 202, 210, 259, 285, 339, 440, 442, 473, 488, 494, 583, 598], "ζ = 3/2": [63, 76, 82, 97, 112, 113, 123, 159, 187, 225, 258, 269, 275, 339, 341, 399, 403, 470, 490, 621, 645]}, "(ζ, ζ, 0)": {"ζ = 0": [0, 0, 0, 62, 62, 94, 94, 117, 153, 189, 192, 290, 290, 336, 444, 476, 480, 496, 496, 542, 627], "ζ = 1/6*": [49, 66, 75, 94, 94, 106, 139, 142, 154, 224, 238, 261, 267, 296, 378, 423, 433, 483, 496, 620, 637], "ζ = 1/4": [65, 78, 87, 99, 101, 119, 154, 154, 165, 221, 255, 257, 305, 325, 354, 386, 393, 476, 500, 633, 635], "ζ = 1/3*": [72, 79, 96, 101, 115, 136, 140, 149, 167, 234, 260, 262, 329, 331, 343, 363, 373, 475, 502, 637, 637], "ζ = 1/2": [63, 76, 82, 97, 112, 113, 123, 159, 187, 225, 258, 269, 275, 339, 341, 399, 403, 470, 490, 621, 645]}, "(0, 0, ζ)": {"ζ = 0": [0, 0, 0, 62, 62, 94, 94, 117, 153, 192, 192, 290, 290, 444, 444, 469, 476, 480, 496, 496, 569], "ζ = 3/8*": [11, 11, 18, 61, 61, 94, 94, 113, 154, 192, 192, 289, 289, 444, 444, 469, 476, 480, 496, 496, 569], "ζ = 3/4*": [22, 22, 37, 57, 57, 95, 95, 103, 158, 193, 193, 288, 288, 445, 445, 469, 476, 481, 496, 496, 569], "ζ = 9/8*": [32, 32, 52, 52, 54, 90, 95, 95, 161, 194, 194, 288, 288, 445, 445, 470, 475, 482, 496, 496, 569], "ζ = 3/2": [38, 38, 48, 48, 66, 80, 96, 96, 162, 195, 195, 287, 287, 445, 445, 470, 474, 482, 496, 496, 569]}}, "density_of_states": {"bin_width_cm-1": 40, "percent_of_modes": [1, 12, 17, 10, 4, 7, 8, 7, 4, 5, 5, 5, 7, 0, 1, 7, 1]}, "mean_frequency_cm-1": 271, "mean_frequency_by_element_cm-1": {"Th": 118, "N": 386}, "debye_temperature_of_the_mean_frequency_K": 520, "widest_gap_cm-1": 0, "zero_point_energy_meV_per_atom": 50.5, "vibrational_free_energy_meV_per_atom": {"50 K": 50, "100 K": 47, "200 K": 32, "298 K": 9, "600 K": -102, "1000 K": -307}, "vibrational_entropy_J_per_K_mol_atoms": {"50 K": 3.1, "100 K": 8.9, "200 K": 19.0, "298 K": 26.8, "600 K": 42.6, "1000 K": 55.0}, "isochoric_heat_capacity_J_per_K_mol_atoms": {"50 K": 5.7, "100 K": 11.3, "200 K": 17.9, "298 K": 21.0, "600 K": 23.8, "1000 K": 24.5}, "isochoric_specific_heat_at_298_K_J_per_g_K": 0.195, "mean_on_site_force_constant_N_per_m": {"Th": 256, "N": 141}, "rms_displacement_along_one_axis_at_298_K_Å": {"Th": 0.068, "N": 0.093}, "rms_displacement_along_one_axis_at_0_K_Å": {"Th": 0.028, "N": 0.062}, "rms_displacement_by_axis_at_298_K_Å": {"Th": {"c": 0.067, "perpendicular to c": 0.069}, "N": {"c": 0.093, "perpendicular to c": 0.093}}}, "measured": ["Measured: heat capacity 156 J/(mol K), or 22.29 J/(K·mol of atoms) (298 K).", "Measured: heat capacity 155.9 J/(mol K) (298 K).", "Measured: heat capacity 22.271 J/(K·mol of atoms) (298 K).", "Measured: standard entropy 42.7 cal/(mol K), or 25.5 J/(K·mol of atoms) (298 K).", "Measured: standard entropy 178.7 J/(mol K) (298 K).", "Measured: standard entropy 42.7 cal/(mol K) (298 K)."], "ground_state": {"method": "r²SCAN", "program": "dft", "energy_above_hull_meV_per_atom": 0, "magnetic_order": "none"}, "notes_on_the_results": {"notes": ["The zone's boundary is listed only where a wave doubles the cell. The softest mode there has 95% of its kinetic energy on Th, and moves the atoms mostly perpendicular to c. Th moves furthest.", "The spectrum has no gap wider than 6 cm⁻¹."]}, "run_times": {"this_property": ["r²SCAN single point, 9 runs (7 atoms, 256 k-points): 10 to 29 s each on 4 vCPUs (AMD EPYC), summing to 3.6 min.", "r²SCAN single point, 46 runs: from 14 s (14 atoms, 128 k-points) to 41 s (28 atoms, 64 k-points) on 16 vCPUs (AMD EPYC), summing to 21 min.", "r²SCAN DFPT permittivity and Born charges with their ground state (7 atoms, 121 k-points, further k-points of its own for the field's response): 20 s on 4 vCPUs (AMD EPYC).", "phonopy, phonon spectrum and thermal properties from given force constants (7 atoms): 2 s on 4 vCPUs (Intel Xeon).", "phonopy, phonon density of states from given force constants (7 atoms): 1 s on 4 vCPUs (Intel Xeon).", "phonopy, phonon dispersion from given force constants (7 atoms): 1 s on 4 vCPUs (Intel Xeon).", "Together these used 5.8 vCPU-hours."]}}